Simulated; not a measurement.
{"formula": "MnNi4Au", "space_group": "F-43m", "property": "magnetic ground state among collinear orders", "method": {"name": "r²SCAN", "program": "dft", "known_error": "On metals of V to Ni other than oxides and halides in our tests, it told rightly whether a magnet has a net moment or is an antiferromagnet in 82 of 96, made strong magnets' net moments 14% too large on average, and gave moments to 13 of 22 that have no magnetic order. Its competing phases and elements may have used any of our builds. Put on one zero, their energies agreed within 0.13 meV per atom in nine of ten, but about one magnetic run in fifty ended in another state."}, "notes": ["The moments are spins alone, and a site's is that within a sphere whose radius is about 0.4 of its atom's shortest bond.", "The values with spin–orbit coupling rest on a further run, with no atom moved and the spins started along c. All the others leave it out.", "Moments that are too large can reverse the polarisation's sign, as they do in iron.", "In our tests r²SCAN made most magnetic metals' net moments too large, a few by over half. A weak moment can be several times too large, and even a large one may not be real."], "caution": "Some of these results are doubtful; see the notes after them.", "structure": {"cell": {"a": 6.66}, "sites": [["Mn", "4a", 0, 0, 0], ["Ni", "16e", 0.6249, 0.6249, 0.6249], ["Au", "4c", 0.25, 0.25, 0.25]], "relaxed_in": "r²SCAN", "starting_structure": "a calculated one from the Alexandria database"}, "values": {"magnetic_order": "ferromagnetic", "kind_of_order_is_decided_in_this_method": true, "net_moment_μB_per_formula_unit": 6.28, "magnetisation_T": 0.99, "site_moments_μB": {"Mn": 4.01, "Ni": 0.63}, "spin_polarisation_at_fermi_level_percent": -63, "with_spin_orbit": {"sizes_of_spin_moments_μB": {"Mn": 4.0, "Ni": 0.58}, "net_spin_moment_μB_per_formula_unit": 6.09}, "without_it_on_the_same_k_points": {"sizes_of_spin_moments_μB": {"Mn": 4.0, "Ni": 0.59}, "net_spin_moment_μB_per_formula_unit": 6.12}, "list_of_orders": [{"order": "parallel spins", "energy_meV_per_magnetic_atom": 0}, {"order": "spins opposed in 1/4 of the Mn–Mn pairs at 4.71 Å and half at 6.66 Å", "energy_meV_per_magnetic_atom": 11.6}, {"order": "spins opposed in half of the Mn–Mn pairs at 4.71 Å and all at 6.66 Å", "energy_meV_per_magnetic_atom": 32}, {"order": "spins opposed in 2/3 of the Mn–Mn pairs at 4.71 Å and none at 6.66 Å", "energy_meV_per_magnetic_atom": 34}]}, "ground_state": {"method": "r²SCAN", "program": "dft", "energy_above_hull_meV_per_atom": 87}, "notes_on_the_results": {"notes": ["By their coarse meshes of k-points, the list's energies can be several meV off.", "The polarisation is averaged over about 0.1 eV, and is negative since it favours the minority spin.", "This is the lowest state found from six collinear starts. The list's distances and energies, per Mn or Ni atom, are from rougher runs with fewer k-points, on the structure relaxed from parallel spins. With the two compared states relaxed and with the full k-points, the best other state of short period (spins opposed in half of the pairs at 4.71 Å and all at 6.66 Å) lies 32 meV per Mn or Ni atom higher. An order that turns over less often, as with two layers up and two down, or unevenly, as with one spin in four, lies closer to parallel spins, at +11.4 meV per Mn or Ni atom with the full k-points, but isn't counted as the best other state. The list leaves out further states, from +35 up."]}}